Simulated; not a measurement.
{"molecule": "W(PF3)4", "what": "The cross section and rate for the ionisation of tetrakis(trifluorophosphine)tungsten by electrons, with its polarisability, in the gas", "formula": "F12P4W", "ligands": {"PF3": "trifluorophosphine"}, "about": "Each species is calculated as one molecule in vacuum, in its lowest form found. Molecules are chosen to fill series, and some have never been made.", "series": ["The ions of M(PF3)4, in the gas", "The ions of W(PF3)ₙ, in the gas"], "method": {"structure": "The lowest form found of the neutral, a singlet, from starts that the learned potential OrbMol-v2 proposed. It was relaxed in ωB97X-D3(BJ), in PySCF.", "cross_section": "The binary-encounter-Bethe (BEB) model of Kim and Rudd (Phys. Rev. A 50, 3954), a formula with no fitted constant, on the binding and kinetic energies of Hartree–Fock orbitals from PySCF 2.15.1. Those are in def2-TZVP. The level with the largest share (99%) of the orbital that ωB97X-D3(BJ)'s ion lacks is moved to ωB97M-V's vertical ionisation energy, as is any that lies above that, and the others keep Hartree–Fock's energies, which are often too deep. The rates depend strongly on those levels, so they're rougher than the peak. It's the total over all the ions that a collision gives, but leaves out excitation followed by autoionisation. Orbitals of like energies are listed together. Atoms beyond Ne have that basis uncontracted, and SBKJC core potentials, after Huo and Kim (Chem. Phys. Lett. 319, 576). Ionisation from those cores is left out.", "on_G₀W₀'s_levels": "The same sum, on ωB97X-D3(BJ)'s orbitals in that basis, with their binding energies from PySCF's G₀W₀ (density-fitted, by analytic continuation), and with no level moved. Each estimates a band of the photoelectron spectrum, without spin–orbit coupling, though beyond about 20 eV a real band often breaks up into satellites. Levels that DFT puts deeper than 40 eV only keep DFT's energies, and are marked so. A level's make-up is Löwdin's, in the free atoms' orbitals.", "dipole_and_polarisability": "ωB97M-V without its VV10 term, in PySCF, with all electrons in x2c-TZVPPall and diffuse functions. The polarisability is the electronic part alone, from the dipole in small static fields."}, "checks_against_measurements": ["On 1 measured peak cross section of a transition metal's compound, BEB on Hartree–Fock's levels is off by 0.30 Å² (2.0%), but that is too few to judge. BEB on G₀W₀'s levels is off by 9.7%.", "The rates, and the cross sections away from the peak, aren't checked.", "On 23 measured first photoelectron bands of transition metals' compounds (mostly closed shells), G₀W₀ is off by a mean of 0.25 eV (2.6%) and at most 0.7 eV, which passes the limit of 5% that was set beforehand. Their deeper levels aren't checked.", "On 16 measured polarisabilities (of hydrides, halides, three metallocenes and OsO4), ωB97M-V is off by a mean of 0.31 Å³ (3.6%), which passes the limit of 6% that was set beforehand, as do its trends. It had no case like this one, so this counts as unchecked."], "vertical_ionisation_energy_eV": {"ωB97M-V": 8.67, "PBE0-D3(BJ)": 8.78, "r²SCAN-D4": 8.7, "B2GP-PLYP-D3(BJ)": 9.0}, "Hartree–Fock_orbitals_[binding_eV,kinetic_eV,electrons]": [[9.5, 36.9, 4, "moved to the ionisation energy"], [9.7, 37.5, 2], [14.0, 46.0, 2], [14.4, 46.4, 2], [14.9, 46.2, 2], [16.8, 51.4, 2], [18.2, 90.5, 10], [18.6, 89.7, 6], [19.1, 88.0, 8], [19.7, 81.6, 8], [20.3, 81.4, 8], [20.9, 70.3, 4], [21.5, 73.2, 10], [22.0, 62.2, 2], [22.2, 74.3, 8], [25.1, 62.5, 4], [25.8, 61.6, 4], [44.8, 104.7, 16], [46.3, 92.6, 8], [53.3, 48.7, 6], [93.1, 36.2, 2], [717.0, 1013.4, 24]], "BEB_cross_section_Å²": {"10 eV": 0.488, "12 eV": 1.44, "15 eV": 2.74, "20 eV": 5.21, "30 eV": 12.2, "50 eV": 20.1, "70 eV": 23.4, "100 eV": 24.7, "200 eV": 22.2, "500 eV": 14.5, "1000 eV": 9.17}, "its_peak": {"eV": 106, "Å²": 24.7}, "BEB_rate_coefficient_for_Maxwellian_electrons_m³_per_s": {"kT = 2 eV": {"value": 6.6e-16, "with_the_methods'_highest_and_lowest_ionisation_energies": [5.6e-16, 6.6e-16]}, "kT = 3 eV": {"value": 4.2e-15, "with_the_methods'_highest_and_lowest_ionisation_energies": [3.7e-15, 4.2e-15]}, "kT = 5 eV": {"value": 2.4e-14, "with_the_methods'_highest_and_lowest_ionisation_energies": [2.2e-14, 2.4e-14]}, "kT = 10 eV": {"value": 1.3e-13, "with_the_methods'_highest_and_lowest_ionisation_energies": [1.2e-13, 1.3e-13]}}, "on_G₀W₀'s_levels": {"G₀W₀_levels_[binding_eV,kinetic_eV,electrons,make-up]": [[8.7, 40.5, 4, "72% W 5d"], [8.9, 41.0, 2, "74% W 5d"], [12.4, 54.1, 2, "38% F 2p, 30% P 3s"], [12.8, 54.4, 2, "37% F 2p, 26% W 5d"], [13.3, 55.0, 2, "40% F 2p, 25% W 5d"], [14.8, 65.0, 2, "62% F 2p"], [15.3, 90.8, 4, "97% F 2p"], [15.7, 90.8, 8, "98% F 2p"], [16.0, 92.4, 4, "100% F 2p"], [16.5, 88.0, 8, "96% F 2p"], [17.0, 81.6, 8, "98% F 2p"], [17.6, 81.4, 8, "98% F 2p"], [18.2, 65.9, 4, "77% F 2p"], [18.9, 72.7, 10, "81% F 2p"], [19.3, 61.6, 2, "71% F 2p"], [19.6, 73.4, 8, "80% F 2p"], [22.1, 62.6, 4, "56% F 2p, 24% P 3s"], [22.7, 57.8, 2, "51% F 2p, 26% P 3s"], [22.7, 64.3, 2, "59% F 2p, 24% P 3s"], [38.1, 105.4, 16, "88% F 2s"], [39.6, 90.1, 8, "75% F 2s"], [48.1, 49.0, 6, "98% W 5p", "DFT's"], [83.6, 36.9, 2, "95% W 5s", "DFT's"], [675.0, 1012.8, 24, "100% F 1s", "DFT's"]], "BEB_cross_section_Å²": {"10 eV": 0.573, "12 eV": 1.52, "15 eV": 3.08, "20 eV": 7.16, "30 eV": 16.0, "50 eV": 25.0, "70 eV": 28.5, "100 eV": 29.7, "200 eV": 26.3, "500 eV": 16.9, "1000 eV": 10.7}, "its_peak": {"eV": 100, "Å²": 29.7}, "BEB_rate_coefficient_for_Maxwellian_electrons_m³_per_s": {"kT = 2 eV": 7.5e-16, "kT = 3 eV": 5e-15, "kT = 5 eV": 3e-14, "kT = 10 eV": 1.6e-13}, "agreement": "Its first level, at 8.65 eV, is 1% below ωB97M-V's vertical ionisation energy without its spin–orbit shift. Its peak is 20% above that on Hartree–Fock's levels, and its rate at kT = 3 eV is 19% above theirs."}, "in_ωB97M-V": {"dipole_moment_D": 4.09, "mean_polarisability_Å³": 21.0}, "atoms_in_ωB97X-D3(BJ)_Å": "W 0.000 0.000 0.000; F -1.627 2.937 -0.533; P -1.788 1.505 0.045; F -2.416 1.898 1.429; F -3.119 1.123 -0.692; F 1.123 3.117 0.123; P 1.388 1.633 0.559; F 2.900 1.594 0.139; F 1.633 1.934 2.089; F 1.812 0.460 -2.739; P 0.372 0.526 -2.119; F -0.351 -0.307 -3.249; F 0.003 1.945 -2.680; F 3.127 -1.109 -0.751; P 1.795 -1.499 -0.056; F 1.591 -2.896 -0.742; F 2.398 -2.013 1.298", "run_times": ["ωB97X-D3(BJ) relaxations of a neutral species, with its vibrations, and its single points in four functionals and with spin–orbit coupling, and its ions at that structure, its Hartree–Fock orbitals and its dipole in small fields, in PySCF (17 atoms): 3,854 s on 32 vCPUs (AMD EPYC).", "ωB97X-D3(BJ) single points of a neutral and its cation, with the neutral's Hartree–Fock orbitals and G0W0 levels, in PySCF (17 atoms): 1,216 s on 32 vCPUs (AMD EPYC)."]}